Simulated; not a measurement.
{"formula": "SrMg9Pt2", "space_group": "I4_1/amd", "property": "electric field gradients and quadrupole couplings", "method": {"name": "r²SCAN", "program": "dft", "known_error": "These runs use's own PAW data, which differ from the ground state's."}, "notes": ["The gradients are for atoms at rest. Vzz is the tensor's principal value of largest size. A coupling is the size of eQVzz/h, for the isotope's tabulated quadrupole moment Q (Stone, IAEA, INDC(NDS)-0833, 2021). A site's number counts its element's sites in the structure's order.", "Spin–orbit coupling is left out, which can move the gradients at and beside Pt. In our tests it moved some heavy elements' by next to nothing, and Bi's in Bi₂Se₃ by over half.", "We haven't compared a gradient at Pt with measurement, so the known error doesn't cover it."], "caution": "Some of these results are doubtful; see the notes after them.", "values": {"sites": {"Sr": {"Vzz_1e21_V_per_m2": -1.09, "asymmetry": 0.0, "isotope": "87Sr", "quadrupole_coupling_size_MHz": 8.02, "highest_NQR_line_MHz": 1.34}, "Mg1": {"Vzz_1e21_V_per_m2": 1.14, "asymmetry": 0.0, "isotope": "25Mg", "quadrupole_coupling_size_MHz": 5.49, "highest_NQR_line_MHz": 1.65}, "Mg2": {"Vzz_1e21_V_per_m2": -1.19, "asymmetry": 0.84, "isotope": "25Mg", "quadrupole_coupling_size_MHz": 5.72, "highest_NQR_line_MHz": 1.55}, "Pt": {"Vzz_1e21_V_per_m2": -5.98, "asymmetry": 0.88, "Vzz_axis": "along c"}}}, "structure": {"origin_choice": 2, "cell": {"a": 11.702, "c": 7.662}, "sites": [["Sr", "4a", 0, 0.75, 0.125], ["Mg", "4b", 0, 0.25, 0.375], ["Mg", "32i", 0.1233, 0.0513, 0.1974], ["Pt", "8d", 0, 0, 0.5]], "relaxed_in": "r²SCAN", "starting_structure": "a calculated one from the Alexandria database"}, "ground_state": {"method": "r²SCAN", "program": "dft", "energy_above_hull_meV_per_atom": 39, "magnetic_order": "none"}, "notes_on_the_results": {"notes": ["By Löwdin's projections in the DFT code, Pt's d orbitals hold 9.48 electrons, and dxy + dx²−y² − (dxz + dyz)/2 − dz² is 0.00, with z along the axis of Vzz. These counts move charge from anions to cations, so they compare only between sites with like neighbours, and to about 0.03 electron. A positive imbalance makes Vzz more positive, but uneven p orbitals, which aren't counted, often outweigh it.", "The gradient at Pt is what is left of large parts that cancel.", "At Sr, Mg1 and Mg2, a coarser mesh of k-points may change the gradient by up to a quarter, or by 0.04 × 10²¹ V/m² where it is small.", "Where the asymmetry is near 1, Vzz's sign and axis say little."]}, "run_times": {"this_property": ["r²SCAN single point with electric field gradients (24 atoms, 360 k-points): 66 s on 4 vCPUs (Intel Xeon).", "r²SCAN single point with electric field gradients on a coarser k-mesh as a check (24 atoms, 180 k-points): 2.5 min on 4 vCPUs (Intel Xeon).", "r²SCAN single point (24 atoms, 180 k-points): 20 s on 16 vCPUs (AMD EPYC).", "Together these used 20 vCPU-minutes."]}}